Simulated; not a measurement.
{"formula": "SiAs4Se8", "space_group": "F-43m", "property": "point defect", "of": {"defect": "Se vacancy", "site": ["Se", "16e", 0.6193, 0.6193, 0.6193]}, "method": {"name": "r²SCAN+rVV10 supercell at one k-point, searched from several starting structures in PBEsol, corrected for its size, and set against HSE06's band edges", "program": "VASP 6.6.1, with our DFT code for the band edges and the permittivity, and pydefect 0.10.1 for the correction", "known_error": "Seven anion vacancies' levels were 0.6 eV from measured ones on average; formation energies were 0.5 eV off for Schottky and Frenkel pairs, nearly all in halides, and a like calculation of neutral oxygen vacancies was 0.8 eV off."}, "caution": "Some of these results are doubtful; see the notes after them.", "structure": {"cell": {"a": 10.911}, "sites": [["Si", "4a", 0, 0, 0], ["As", "16e", 0.3853, 0.3853, 0.3853], ["Se", "16e", 0.1207, 0.1207, 0.1207], ["Se", "16e", 0.6193, 0.6193, 0.6193]], "relaxed_in": "r²SCAN+rVV10", "starting_structure": "a calculated one from the Open Quantum Materials Database"}, "values": {"host_band_gap_eV": 1.03, "stable_charges": [2, 0], "further_charges_may_be_stable": true, "transition_levels": [{"charges": "+2/0", "above_valence_band_eV": 0.25, "below_conduction_band_eV": 0.78}], "formation_energy_with_fermi_level_at_valence_band_top_eV": {"+2": 0.51, "+1": 1.05, "0": 1.0}, "formation_energy_with_fermi_level_in_mid_gap_eV": 1.0, "growth_for_these_energies": {"favours_the_defect": "most", "chemical_potentials_from_elements_at_0_K_eV": {"Se": -0.23}, "in_equilibrium_with": ["the phases into which the crystal would decompose, in its place", "elemental As", "solid As₂Se₃ from the Materials Project"]}, "opposite_growth": {"chemical_potentials_from_elements_at_0_K_eV": {"Se": 0.0}, "in_equilibrium_with": ["the phases into which the crystal would decompose, in its place", "elemental Se"], "adds_to_formation_energy_eV": 0.23}, "capture_of_a_carrier": {"charge_before": 1, "captures": "hole", "zero_phonon_line_eV": 0.54, "relaxation_energy_eV": 0.66, "mean_phonon_energy_meV": 13, "huang_rhys_factor": 49.5, "classical_barrier_to_nonradiative_capture_eV": 0.01, "emission_peak_if_radiative_eV": null, "emission_width_at_300_K_eV": null}}, "ground_state": {"method": "r²SCAN+rVV10", "program": "our DFT code", "energy_above_hull_meV_per_atom": 49, "magnetic_order": "none"}, "notes_on_the_results": {"notes": ["Charges from +2 to 0 were calculated, in a supercell of 52 atoms whose images lie 10.9 Å apart. There, at one mean-value k-point, away from Γ, VASP relaxed eight defect structures with PBEsol, and then, with r²SCAN+rVV10, the best at each charge that the defect held. A relaxation stops, often at its first step in the second functional, once it is predicted to gain under 4 meV more in the first or 8 meV in the second, and that gain is counted. One that runs out of steps may have up to 50 meV left. The size correction (after Kumagai and Oba) uses a static permittivity of 28. Of two sites it is on the one that is lowest at a charge of +2, by 0.06 eV in PBEsol. Its other charges were started only there, and on another site its levels may differ.", "Aligned by the mean electrostatic potential, HSE06's valence-band top lies 0.15 eV below r²SCAN+rVV10's, and its conduction-band bottom 0.18 eV above r²SCAN+rVV10's, whose gap is 0.69 eV with the supercell's settings. Unless it is said below, a deep level stays put while those edges move, so its depth changes by that edge's shift.", "The level (+2/0) takes more than one electron at once (negative U), and there the charge +1 lies 0.29 eV higher.", "At a charge of +2, its 3 nearest As (at first 2.56 Å away) move about 0.35 Å outwards. At a charge of 0, its 3 nearest As (at first 2.56 Å away) move by up to 0.4 Å outwards and 0.5 Å inwards.", "These energies put the crystal 49 meV per atom above its competing phases of other formulas, so it is taken as level with them, which narrows the chemical potentials' range or fixes them.", "At a charge of +1 the defect can capture a hole from the valence-band top, which frees 0.54 eV. The atoms then move, by 4.8 amu^½ Å in mass-weighted distance, and give 0.66 eV to phonons, which is more than that, so it gives off no light. Of that relaxation, 0.10 eV is the correction for the cell's size, mostly for the ions' polarisation beyond it. The motion and its forces are only those within the cell. By the forces that set off that motion, the phonons' mean energy is 13 meV, and so the Huang–Rhys factor is 50. The two states' parabolas cross 0.01 eV up, which is the classical barrier to capture without light. Any error in HSE06's gap passes into these energies. This capture is at the level (+2/+1), 0.54 eV above the valence-band top and 0.49 eV below the conduction-band bottom. That isn't among the levels above, since the state at a charge of +1 misses being stable by 0.29 eV where it comes nearest. In that state, with one unpaired electron and 71% of the atoms' spin on two Se and two As, its 3 nearest As (at first 2.56 Å away) move by up to 0.3 Å outwards. Stiff modes rule the phonons' mean energy, so the Huang–Rhys factor is a lower bound. In our tests in GaN, this method's emission peaks were 0.15 to 0.9 eV too low.", "No run was made at a negative charge, since the search stops where PBEsol shows no level of the defect's own for more electrons, so such a state isn't ruled out. That near the valence-band top, and at so high a charge, (+2/0) may not lie in the gap at all, given the error of the correction for the cell's size. Not every starting structure settled in the search for a distortion that traps an electron at a charge of +2, so a lower state at a charge of +1 may have been missed.", "The remaining notes are on the crystal's structure and ground state.", "At its size, the gap in r²SCAN+rVV10 is typically 20 to 40% too narrow, by our tests, and can be under half the real one."]}, "run_times": {"this_property": ["Our DFT code, r²SCAN single point, 2 runs (13 atoms): 17 s (5×5×5 k-mesh) and 18 s (3×3×3 k-mesh) on 4 vCPUs (Intel Xeon Platinum 8259CL).", "Our DFT code, r²SCAN single point with band energies, 2 runs (13 atoms, 4×4×4 k-mesh): 17 s (bands at 21 k-points) and 30 s (bands at 34 k-points) on 4 vCPUs.", "Our DFT code, HSE06 single point (13 atoms, 4×4×4 k-mesh): 64 s on 16 vCPUs (AMD EPYC).", "Our DFT code, r²SCAN single point with band energies (13 atoms, 4×4×4 k-mesh, bands at 4 k-points): 14 s on 4 vCPUs (AMD EPYC).", "Our DFT code, r²SCAN DFPT Γ-point phonons, permittivity and Born charges with their ground state (13 atoms, 4×4×4 k-mesh, 6×6×6 k-mesh for the density and further k-points of its own for the field's response): 80 s on 16 vCPUs (AMD EPYC).", "pydefect, finite-size charge corrections, 9 runs: 2 to 3 s each on 4 vCPUs, summing to 20 s.", "Its runs, timed or not, include those on the perfect crystal, and any on an element, but not those behind its hull of competing phases."]}}